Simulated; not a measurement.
{"formula": "B5H11", "space_group": "P2_1/c", "property": "refractive index and optical absorption", "method": {"name": "r²SCAN+rVV10 by independent particles, moved to HSE06's gap, without excitons, local fields, phonons or spin–orbit coupling", "program": "dft", "known_error": "In our tests on three crystals of molecules or rare-gas atoms the refractive index was 6 to 9% too high, partly because their relaxed cells are denser than the measured ones."}, "notes": ["Local fields, which are strong in a molecule or a molecular ion, would lower the index most along its bonds, and can halve the birefringence.", "The onsets rest on HSE06's gap, which is too narrow in such crystals, and leave out excitons, which lower a real edge and so take back much of that error, or reverse it. In our two tests, that gap lay 0.3 and 0.4 eV above the measured edge of absorption.", "The remaining notes are on the crystal's structure and ground state.", "In a crystal of molecules, the gap in r²SCAN+rVV10 was typically 35 to 45% narrower than by G₀W₀ in our tests."], "values": {"refractive_index_at_long_wavelengths": 1.65, "electronic_permittivity": 2.72, "refractive_index_at_589_nm": 1.67, "refractive_index_at_589_nm_by_polarisation": {"along b": 1.61, "perpendicular to the ab plane": 1.68, "along a": 1.72}, "birefringence_at_long_wavelengths": 0.092, "birefringence_at_589_nm": 0.101, "abbe_number": 43, "onset_of_direct_absorption_at_1_per_μm_eV": 5.99, "onset_above_band_gap_eV": 0.22, "onset_of_direct_absorption_at_10_per_μm_eV": 6.14, "direct_absorption_at_589_nm_per_μm": 0, "efficiency_of_an_ideal_solar_cell_0.5_μm_thick_by_direct_absorption_percent": 0.0}, "structure": {"cell": {"a": 6.767, "b": 8.157, "c": 11.714, "beta": 122.42}, "sites": [["B", "4e", -0.0112, 0.2138, 0.115], ["B", "4e", 0.1697, 0.1623, 0.2928], ["B", "4e", 0.2058, 0.0443, 0.1818], ["B", "4e", 0.4525, 0.1091, 0.3297], ["B", "4e", 0.4793, 0.1071, 0.1906], ["H", "4e", 0.0165, 0.1679, 0.5639], ["H", "4e", 0.0628, 0.2045, 0.7344], ["H", "4e", 0.1044, 0.1105, 0.3615], ["H", "4e", 0.1269, 0.1285, 0.0757], ["H", "4e", 0.1415, 0.5941, 0.6631], ["H", "4e", 0.2066, 0.6677, 0.4309], ["H", "4e", 0.3736, 0.2364, 0.3697], ["H", "4e", 0.3827, 0.5046, 0.2941], ["H", "4e", 0.4136, 0.6981, 0.1934], ["H", "4e", 0.4378, 0.2143, 0.1116], ["H", "4e", 0.4386, 0.5192, 0.0779]], "relaxed_in": "r²SCAN+rVV10", "starting_structure": "a calculated one from the Materials Project"}, "ground_state": {"method": "r²SCAN+rVV10", "program": "dft", "energy_above_hull_meV_per_atom": 32, "magnetic_order": "none"}, "notes_on_the_results": {"notes": ["Every transition is moved up by 0.84 eV, which makes the least direct gap 5.89 eV, as in HSE06. The band gap in HSE06 is 5.78 eV, and without phonons nothing is absorbed between the two.", "The transition across r²SCAN+rVV10's least direct gap, at Γ, is forbidden or nearly so: its Kane energy 2|p|²/m is under 0.01 eV. The first transition at that point whose mean Kane energy is 1 eV or more lies 1.58 eV higher.", "Some polarisation reaches 1 per μm at 5.98 eV, and at 6.16 eV all of them do, a spread of 0.18 eV. The first polarisation lies along b and the last nearly perpendicular to the ab plane, 90° apart.", "Up to 13 eV, the mean ε₂, smoothed by 0.1 eV, has peaks of 1.4 at 6.5 eV, 3.5 at 7.8 eV, 4.6 at 10.2 eV and 4.9 at 11.5 eV."]}, "run_times": {"this_property": ["HSE06 single point with band energies (64 atoms, 12 k-points, bands at 6 k-points): 23 s on 16 vCPUs (AMD EPYC).", "r²SCAN+rVV10 single point with independent-particle optics (64 atoms, 36 k-points, 194 bands, k·p interpolation between the k-points): 31 s on 16 vCPUs (AMD EPYC).", "r²SCAN+rVV10 single point with independent-particle optics (64 atoms, 36 k-points, 1 k-point for the optics, 99 empty bands): 25 s on 16 vCPUs (AMD EPYC).", "Together these used 21 vCPU-minutes."]}}